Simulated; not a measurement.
{"formula": "Sc4Sn2C", "space_group": "I4/mmm", "property": "relaxed structure and formation energy", "method": {"name": "r²SCAN", "program": "dft", "known_error": "On alloys and other crystals with few anions or none in our tests, it missed measured formation enthalpies by 0.05 eV per atom and volumes by 1.5% on average. Its competing phases and elements may have used any of our builds. Put on one zero, their energies agreed within 0.13 meV per atom in nine of ten, but about one magnetic run in fifty ended in another state."}, "notes": ["A learned potential took the relaxation's first steps, and DFT finished it. No distortion of lower symmetry was looked for, except any that an order of spins or orbitals brings, so the crystal may be unstable against one.", "The values with spin–orbit coupling rest on a further run, with no atom moved. All the others leave it out.", "The hull is built from a list of measured and predicted phases of these elements, in the same method. Most of those were relaxed by a learned potential and then loosely by DFT, which in a few left the potential's cell as it was.", "In our tests the cohesive energies of 22 transition metals missed by 0.4 eV per atom on average, and a compound carries its elements' errors in proportion.", "A label such as Sc1 counts that element's sites, in the structure's order.", "Our list of phases has no other structure of this formula, so none was compared.", "r²SCAN puts grey tin, the reference for Sn, about 0.1 eV per atom too far below white tin, the metal (against the real difference in Mehl et al., arXiv:2010.07168). So a metal's formation energy can be about 0.1 eV too high for each Sn atom, as our fit to measured intermetallics also finds, with a wide scatter. That changes its energy above the hull only where elemental Sn is a competing phase."], "caution": "Some of these results are doubtful; see the notes after them.", "values": {"formation_energy_eV_per_atom": -0.855, "energy_above_hull_meV_per_atom": 0, "cohesive_energy_eV_per_atom": 5.18, "band_gap_eV": 0.0, "states_at_fermi_level_per_eV_per_atom": 0.07, "unenhanced_sommerfeld_coefficient_mJ_per_K2_per_mol_of_atoms": 0.16, "density_g_per_cm3": 4.81, "volume_Å3_per_atom": 21.16, "magnetic_order": "none", "formation_energy_with_spin_orbit_eV_per_atom": -0.856, "band_gap_with_spin_orbit_eV": 0.0, "states_at_fermi_level_with_spin_orbit_per_eV_per_atom": 0.06, "dimensions_of_bonding": 3, "is_polar": false, "nearest_neighbours_Å": {"Sc–C": 2.23, "Sc–Sn": 3.02}, "neighbours": {"Sc1": "2 C at 2.23 Å (180° apart), 4 Sn at 3.09 Å and 8 Sc (4 at 3.15 and 4 at 3.21 Å)", "Sc2": "1 C at 2.31 Å, 5 Sn (1 at 3.02 and 4 at 3.15 Å) and 4 Sc at 3.21 Å", "Sn": "9 Sc (1 at 3.02, 4 at 3.09 and 4 at 3.15 Å)", "C": "6 Sc (4 at 2.23 and 2 at 2.31 Å) [CSc₆ octahedron]"}, "lowest_mixture_of_other_formulas": [{"formula": "Sc3SnC", "space_group": "Pm-3m", "share_of_atoms": 0.714, "formation_energy_eV_per_atom": -0.898, "structure_is_from": "the Materials Project"}, {"formula": "ScSn", "space_group": "I4_1/amd", "share_of_atoms": 0.286, "formation_energy_eV_per_atom": -0.695, "structure_is_by_analogy": true}], "energy_above_that_mixture_meV_per_atom": -15}, "structure": {"cell": {"a": 4.451, "c": 14.949}, "sites": [["Sc", "4c", 0, 0.5, 0], ["Sc", "4e", 0, 0, 0.1546], ["Sn", "4e", 0, 0, 0.357], ["C", "2a", 0, 0, 0]], "relaxed_in": "r²SCAN", "before_relaxation": {"source": "a calculated one from the Alexandria database", "space_group": "I4/mmm", "cell": {"a": 4.465, "c": 14.997}, "sites": [["Sc", "4c", 0, 0.5, 0], ["Sc", "4e", 0, 0, 0.1542], ["Sn", "4e", 0, 0, 0.3568], ["C", "2a", 0, 0, 0]]}}, "notes_on_the_results": {"notes": ["The states at the Fermi level are averaged over about 0.1 eV. Its bands overlap so little that this average may be what gives it most of them, so they and the Sommerfeld coefficient are only rough.", "The formation energy is relative to hcp Sc (ferromagnetic in r²SCAN, unlike the real metal; the moments lower that metal by about 40 meV per Sc atom), grey Sn and graphite.", "The relaxed crystal is itself among the listed phases, one from Alexandria.", "No lower state came from starting with parallel spins.", "It has no gap, as the valence and conduction bands overlap, by at least 0.15 eV.", "With spin–orbit coupling it has no gap, as the valence and conduction bands overlap by at least 0.17 eV. Without it there is none, as they overlap by at least 0.15 eV. The two overlaps come from different k-points, so a change in them needn't all be the coupling's.", "Its bands, in r²SCAN, touch or overlap only slightly, and that functional can close a real gap."]}, "run_times": {"relaxation_and_ground_state": ["The learned potential PET-MAD, first guess at the structure, which DFT may not use (7 atoms): 10 s on 4 vCPUs (Intel Xeon).", "r²SCAN single point, 5 runs (7 atoms): from 6 s (243 k-points, light settings) to 17 s (75 k-points, spin-polarised) on 4 vCPUs, summing to 44 s.", "r²SCAN relaxation, 2 runs (7 atoms): 17 s (147 k-points, 5 steps) and 19 s (243 k-points, 2 steps) on 4 vCPUs (Intel Xeon).", "r²SCAN single point with band energies, 4 runs (7 atoms, 400 k-points): from 8 s (bands at 13 k-points) to 42 s (bands at 547 k-points) on 4 vCPUs, summing to 74 s.", "r²SCAN single point with density of states (7 atoms, 147 k-points, 1,176-point k-mesh for the density of states): 11 s on 4 vCPUs (Intel Xeon 6975P-C).", "r²SCAN+SOC single point with density of states (7 atoms, 147 k-points, 1,176-point k-mesh for the density of states): 31 s on 4 vCPUs (Intel Xeon 6975P-C).", "r²SCAN+SOC single point with band energies (7 atoms, 147 k-points, bands at 11 k-points): 16 s on 4 vCPUs (Intel Xeon 6975P-C).", "Together these used 15 vCPU-minutes."]}}